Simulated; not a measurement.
{"formula": "HfAuZn2", "space_group": "F-43m", "property": "Mössbauer parameters", "of": {"nucleus": "197Au"}, "method": {"name": "r²SCAN", "program": "dft", "known_error": "In our tests on ten salts, and no alloy, its splittings missed the measured ones by 0.4 mm/s on average, and by as much where they were small."}, "notes": ["The parameters are for atoms at rest. They are calculated with harder PAW data than usual. Velocities are for the γ ray of 77.3 keV.", "The line was fitted to shifts from −1.47 to +2.45 mm/s, so one outside that range may be further off.", "The values leave out spin–orbit coupling."], "structure": {"cell": {"a": 6.432}, "sites": [["Hf", "4a", 0, 0, 0], ["Au", "4c", 0.25, 0.25, 0.25], ["Zn", "4b", 0.5, 0.5, 0.5], ["Zn", "4d", 0.75, 0.75, 0.75]], "relaxed_in": "r²SCAN", "starting_structure": "a calculated one from the Open Quantum Materials Database"}, "values": {"sites": {"Au": {"isomer_shift_mm_per_s": null, "quadrupole_splitting_mm_per_s": 0}}}, "ground_state": {"method": "r²SCAN", "program": "dft", "energy_above_hull_meV_per_atom": 64, "magnetic_order": "none"}, "notes_on_the_results": {"notes": ["At Au the isomer shift comes out as +4.84 mm/s.", "By Löwdin's projections, Au's d orbitals hold 9.55 electrons. These counts move charge from anions to cations, so they compare only between sites with like neighbours, and to about 0.03 electron.", "The isomer shift is against a source in Pt, from the density at the nucleus by a straight line that is fitted to the measured shifts of 12 sites. It misses those by nearly a fifth of their range, so the shift isn't given as a value."]}, "run_times": {"this_property": ["r²SCAN single point with electric field gradients, 2 runs (4 atoms, 800 eV cutoff): 60 s (18×18×18 k-mesh) and 2.1 min (25×25×25 k-mesh) on 4 vCPUs (Intel Xeon).", "r²SCAN single point (4 atoms, 15×15×15 k-mesh): 19 s on 4 vCPUs (Intel Xeon).", "Together these used 14 vCPU-minutes."]}}